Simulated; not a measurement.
{"formula": "Y3Mg3IrCuAg", "space_group": "P-6", "property": "orbital make-up of the electronic states", "method": {"name": "r²SCAN, with Löwdin's projections of the states", "program": "our DFT code", "known_error": "In our tests on 61 crystals, our DFT code and VASP agreed within 0.05 eV on a centre and 1 point on a share nine times in ten, but another choice of orbitals often changes a share by 10 to 60% of itself, and typically moves a centre by 0.1 eV, or by 0.3 for an early metal's d and 0.7 for a metal's p."}, "notes": ["Our DFT code projects the states on free atoms' orbitals, made orthogonal by Löwdin's method, and our own script averages over energy, so counts and shares are approximate.", "A shell's centre is the mean energy of the middle 80% of its filled states, over all its element's atoms, and its marks are the means around their 10% and 90% points. Its count includes its share of the bonds, so a formally empty shell has one too.", "Energies are from the Fermi level, and states are counted down to −12 eV, or −17 for Y 4d. A shell may have gaps between its marks, so its centre is a mean and needn't be a level. Weight in a distant band can pull a mark far out, and the centre too.", "Densities of states are of both spins, and are converged to about 5%, except beside narrow peaks and in dips. Those at the Fermi level are averaged over about 0.1 eV, so beside a steep edge they take in its tail.", "The rest of the states lies in shells that aren't named, such as most elements' outer s, or in no orbital, as between the atoms. Most metals' empty p shells aren't projected on, so their neighbours' counts and shares take in part of that weight.", "The d shell of Y is wide enough to take in part of the neighbours' states, so its weight in the filled states and at the Fermi level can be too high.", "These states are calculated without spin–orbit coupling, which would split Ir 5d."], "values": {"filled_shells": {"Y 4d": {"electrons_per_atom": 2.3, "centre_eV": -1.97, "lower_mark_eV": -4.2, "upper_mark_eV": -0.2}, "Ir 5d": {"electrons_per_atom": 8.2, "centre_eV": -2.62, "lower_mark_eV": -3.4, "upper_mark_eV": -1.6}, "Cu 3d": {"electrons_per_atom": 9.8, "centre_eV": -3.19, "lower_mark_eV": -3.5, "upper_mark_eV": -2.8}, "Ag 4d": {"electrons_per_atom": 9.8, "centre_eV": -5.35, "lower_mark_eV": -5.5, "upper_mark_eV": -5.0}}, "states_at_the_fermi_level_per_eV_per_atom": 0.9, "mean_states_per_eV_per_atom_in_ranges_from_the_fermi_level": {"−1.5 to 0 eV": 0.46, "−0.3 to 0 eV": 0.75, "0 to 0.3 eV": 0.82, "0 to 1.5 eV": 0.57}, "shares_at_the_fermi_level_percent": {"Y 4d": 55, "Ir 5d": 4, "Cu 3d": 1, "Ag 4d": 1, "the rest": 39}, "states_at_the_fermi_level_per_eV_per_atom_of_its_element": {"Y 4d": 1.49, "Ir 5d": 0.34, "Cu 3d": 0.1, "Ag 4d": 0.053}}, "structure": {"cell": {"a": 7.591, "c": 3.945}, "sites": [["Y", "3j", 0.3063, 0.0652, 0], ["Mg", "3k", 0.0908, 0.6668, 0.5], ["Ir", "1b", 0, 0, 0.5], ["Cu", "1c", "1/3", "2/3", 0], ["Ag", "1f", "2/3", "1/3", 0.5]], "relaxed_in": "r²SCAN", "starting_structure": "a calculated one from the Open Quantum Materials Database"}, "ground_state": {"method": "r²SCAN", "program": "our DFT code", "energy_above_hull_meV_per_atom": 0, "magnetic_order": "none"}, "notes_on_the_results": {"notes": ["Within 1.5 eV of the Fermi level the density of states, per eV and atom and averaged over about 0.1 eV, is highest (0.90) at the Fermi level. It stays above half of that from −0.47 to +0.83 eV. Within 1.5 eV of the Fermi level it is lowest (0.24) at −1.40 eV."]}, "run_times": {"this_property": ["Our DFT code, r²SCAN single point with density of states (9 atoms, 324 k-points, 1,700-point k-mesh for the density of states): 21 s on 16 vCPUs (AMD EPYC)."]}}